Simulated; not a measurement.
{"formula": "Sb2Te2S", "space_group": "R-3m", "property": "point defect", "of": {"defect": "Sn on Sb's site"}, "method": {"name": "r²SCAN+rVV10 supercell at one k-point, searched from several starting structures in PBEsol, corrected for its size, and set against HSE06's band edges", "program": "VASP 6.6.1, with our DFT code for the band edges and the permittivity, and pydefect 0.10.1 for the correction", "known_error": "Twenty donors' levels were 0.15 eV from measured ones on average, but the seven deeper than 0.1 eV were 0.4 off and the worst 1.4; formation energies were 0.5 eV off for Schottky and Frenkel pairs, nearly all in halides, and a like calculation of neutral oxygen vacancies was 0.8 eV off."}, "notes": ["Charges from +1 to −1 were calculated, in a supercell of 50 atoms whose images lie 11.0 Å apart. There, at one mean-value k-point, away from Γ, VASP relaxed seven defect structures with PBEsol, and then, with r²SCAN+rVV10, the best at each charge that the defect held. A relaxation stops, often at its first step in the second functional, once it is predicted to gain under 4 meV more in the first or 8 meV in the second, and that gain is counted. One that runs out of steps may have up to 50 meV left. The size correction (after Kumagai and Oba) uses a static permittivity of 17 to 156 by axis, from our DFT code's perturbation theory with r²SCAN. That functional gives this crystal a direct gap of only 0.30 eV, so the permittivity is a rough one, from a coarse k-mesh that avoids the points of high symmetry.", "Only the nearest neighbours are listed, so longer bonds may be left out.", "The remaining notes are on the crystal's structure and ground state.", "Without spin–orbit coupling, a narrow gap in r²SCAN+rVV10 of a compound of Sb, Te, Hg or Tl can be too wide as well as too narrow.", "With spin–orbit coupling a gap in r²SCAN+rVV10 is usually too narrow, so it needn't be nearer the real one than the gap without."], "caution": "Some of these results are doubtful; see the notes after them.", "values": {"host_band_gap_eV": 0.46, "stable_charges": [0, -1], "transition_levels": [{"charges": "0/-1", "above_valence_band_eV": 0.0, "below_conduction_band_eV": 0.46, "kind": "shallow acceptor"}], "formation_energy_with_fermi_level_at_valence_band_top_eV": {"0": 0.39, "-1": 0.39}, "formation_energy_with_fermi_level_in_mid_gap_eV": 0.16, "growth_for_these_energies": {"favours_the_defect": "most", "chemical_potentials_from_elements_at_0_K_eV": {"Sn": -0.53, "Sb": -0.02}, "in_equilibrium_with": ["solid Sb₂Te₃ from the Materials Project", "solid Sn₂S₃ from the Materials Project"]}}, "structure": {"cell": {"a": 4.156, "c": 30.055}, "sites": [["Sb", "6c", 0, 0, 0.3887], ["Te", "6c", 0, 0, 0.2199], ["S", "3a", 0, 0, 0]], "relaxed_in": "r²SCAN+rVV10", "starting_structure": "a calculated one from the Alexandria database"}, "ground_state": {"method": "r²SCAN+rVV10", "program": "our DFT code", "energy_above_hull_meV_per_atom": 2, "magnetic_order": "none"}, "notes_on_the_results": {"notes": ["Aligned by the mean electrostatic potential, HSE06's valence-band top lies 0.14 eV below r²SCAN+rVV10's, and its conduction-band bottom 0.07 eV above r²SCAN+rVV10's, whose gap is 0.25 eV with the supercell's settings. Spin–orbit coupling is left out, and may narrow that gap by up to a few tenths of an eV. Unless it is said below, a deep level stays put while those edges move, so its depth changes by that edge's shift.", "The level (0/−1) is shallow: no deeper state of its hole was found by a search that began in PBEsol, and a hydrogen-like model with a calculated band mass of 0.17 free-electron masses binds it by under 0.01 eV.", "At a charge of −1, it has 3 S at 2.95 to 2.97 Å and 3 Te at 3.05 Å, where Sb had 3 S at 2.92 Å and 3 Te at 2.97 Å.", "These energies put the crystal 2 meV per atom above its competing phases of other formulas, which is within the functional's error, so it is taken as level with them, which narrows the chemical potentials' range or fixes them.", "With the Fermi level at the valence-band top, the formation energy is 0.63 eV at a charge of +1. By these runs that charge is never stable, and in a larger cell the defect may not keep it.", "With the Fermi level less than 0.07 eV below the conduction-band bottom its energy is below zero, so it would form until it had pushed the Fermi level back."]}, "run_times": {"this_property": ["Our DFT code, r²SCAN single point, 2 runs (5 atoms): 6 s (100 k-points) and 8 s (338 k-points) on 4 vCPUs (AMD EPYC).", "Our DFT code, r²SCAN single point with band energies, 4 runs (5 atoms): from 4 s (121 k-points, bands at 4 k-points) to 7 s (169 k-points, bands at 88 k-points) on 4 vCPUs (AMD EPYC), summing to 23 s.", "Our DFT code, HSE06 single point with band energies (5 atoms, 100 k-points, bands at 4 k-points): 38 s on 16 vCPUs (AMD EPYC).", "Our DFT code, r²SCAN DFPT permittivity and Born charges with their ground state (5 atoms, 64 k-points): 3.6 min on 4 vCPUs (AMD EPYC).", "Our DFT code, r²SCAN DFPT Γ-point phonons with their ground state (5 atoms, 64 k-points): 7.0 min on 4 vCPUs (AMD EPYC).", "pydefect, finite-size charge corrections, 6 runs: 3 to 4 s each on 4 vCPUs (AMD EPYC), summing to 21 s.", "Its runs, timed or not, include those on the perfect crystal, and any on an element, but not those behind its hull of competing phases."]}}